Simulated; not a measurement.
{"formula": "Y4Bi2Sb", "space_group": "I-42d", "property": "plasma frequency and Fermi velocity", "method": {"name": "r²SCAN+rVV10", "program": "The DFT code and BoltzTraP2 26.3.1", "known_error": "In our tests on 28 metals, its plasma frequencies missed the measured ones by 13% in the median and were mostly too high, most of all in the magnets Fe and FeSn, at 1.7 and 2.6 times the measured."}, "notes": ["BoltzTraP2 interpolated the bands from 349 irreducible k-points. The sums over the Fermi surface are at 300 K, without spin–orbit coupling. The plasma frequency is Drude's, unscreened. All electrons are taken to have one mean free path λ, which isn't calculated. Correlations that make electrons heavier are left out.", "These are the figures of the magnetic order that is given, and can change much with that order.", "The remaining notes are on the crystal's structure and ground state.", "r²SCAN+rVV10 can give a metal moments that are too large, or that the real one lacks, and can choose the wrong order."], "structure": {"cell": {"a": 9.293, "c": 9.328}, "sites": [["Y", "16e", 0.0725, 0.1793, 0.2985], ["Bi", "8d", 0.3773, 0.25, 0.125], ["Sb", "4a", 0, 0, 0]], "relaxed_in": "r²SCAN+rVV10", "starting_structure": "a calculated one from the Alexandria database"}, "values": {"plasma_frequency_eV": 1.08, "rms_fermi_velocity_1e5_m_per_s": 1.76, "resistivity_times_mean_free_path_1e-16_ohm_m2": 82.8, "lowest_plasma_frequency_eV": 1.04, "highest_plasma_frequency_eV": 1.1, "resistivity_times_mean_free_path_along_best_axis_1e-16_ohm_m2": 81.9, "resistivity_times_mean_free_path_along_worst_axis_1e-16_ohm_m2": 84.8, "spin_polarisation_of_current_percent": 44}, "ground_state": {"method": "r²SCAN+rVV10", "program": "dft", "energy_above_hull_meV_per_atom": 44, "magnetic_order": "ferromagnetic"}, "notes_on_the_results": {"notes": ["The plasma frequency is 1.10 eV in the ab plane and 1.04 along c, with a root mean square of 1.08.", "The resistivity times λ is 81.9 × 10⁻¹⁶ Ω m² in the ab plane and 84.8 along c, with a harmonic mean of 82.8.", "The mean plasma frequency is 0.92 eV for the majority spin and 0.57 eV for the minority spin, which add in squares. In these sums the two spins have 0.20 and 0.21 states per eV and atom, with root-mean-square velocities of 2.15 and 1.29 × 10⁵ m/s. With one relaxation time, the current's spin polarisation is 44%, in favour of the majority spin."]}, "run_times": {"this_property": ["r²SCAN+rVV10 single point with band energies, 7 runs (14 atoms, 6×6×6 k-mesh, spin-polarised): from 44 s (bands at 27 k-points) to 2.9 min (bands at 320 k-points) on 16 vCPUs, summing to 13 min.", "BoltzTraP2, band interpolation and Boltzmann transport, 4 runs (14 atoms, 14 bands): from 3 s (27 irreducible k-points) to 5 s (349 irreducible k-points) on 4 vCPUs (AMD EPYC), summing to 15 s.", "Together these used 3.4 vCPU-hours."]}}